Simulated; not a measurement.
{"material": "amorphous SiO₂/largely crystalline HfO₂ with an oxide layer of 50% Dy and 50% Gd, at 3.6×10¹⁴ cations/cm²", "family": "thinner and thicker dipole layers between amorphous silica and largely crystalline hafnia", "design": {"dopant": "Dy", "codopant": "Gd", "share": 50, "cations": 4}, "added_cations_1e14_per_cm2": {"Dy": 1.81, "Gd": 1.81}, "method": "Learned potentials made this structure. NEP89 quenched the two films, and PET-MAD relaxed them, and then, with every mass set to 25 u, melted the middle of the stack at 5000 K, held it at 3200 K for 4.5 ps, cooled it to 1400 K in 9 ps and then to 100 K, and relaxed it. r²SCAN in VASP at 420 eV (PAW, Γ point, dipole correction) then relaxed it for up to 12 steps, towards 0.12 eV/Å. Atoms tagged 0 stayed where the potentials put them, and those tagged 2 moved as one body. A threshold shift is the vacuum step of a blank, which is the same stack with a layer of HfO₂, less this stack's. The learned potential is poor for open 4f shells, so it melted Y in place of Dy, and only the DFT relaxation tells the two apart. There Dy is trivalent, with its 4f electrons held in the core, so their levels are left out of the gap. The learned potential is poor for open 4f shells, so it melted Y in place of Gd, and only the DFT relaxation tells the two apart. There Gd is trivalent, with its 4f electrons held in the core, so their levels are left out of the gap. Our DFT code has no PAW file of Eu, Gd or Yb with 4f in the core, so VASP calculated these cells. The undoped ones are our DFT code's. The blank's layer has as many cations as this one. What HSE06 adds to the blank is taken from a blank with eight. No cell was tested for whether bonds still join the silica to the hafnia.", "check_against_measurements": "At this dose the method failed its check. With La, Al and Y, mean shifts from the blank were 0.165 V off, where predicting no shift gives 0.166, though the three came out in the measured order. From the stack with no layer, which wasn't the check's zero, they were 0.05 V off. The measured values were interpolated or scaled from other doses, and the other elements and quantities are unchecked at this one. Measured with Dy alone, in other stacks: about −0.25 V from a 1 nm cap, of which an unknown share reached the interface (Van Elshocht et al., Journal of Vacuum Science and Technology B 27, 209, 2009). Measured with Gd alone, in other stacks: about −0.35 V from a cap of unknown dose, though +0.11 V without the gate's silicon overlayer (Caraveo-Frescas et al., Applied Physics Letters, 2012).", "limits": "There is no silicon channel, gate metal or fixed charge, and the layer was put at the interface by hand. The potentials have no explicit long-range electrostatics. PET-MAD's energies favour large dipoles more than r²SCAN's do, so it probably exaggerates differences between layers. The slab's free faces can set its gap. The melt's height is fixed by an assumed volume for each oxide, which the added thickness mostly repeats.", "note": "This is one small glass. Its step scatters from glass to glass by 0.6 to 1.2 V, depending on the layer, so only the mean of many is a prediction. A state's shares are of its weight inside VASP's PAW spheres, and another division would give other shares.", "caution": "Some of these results are doubtful; see the notes after them.", "zero_of_the_shifts": "The blank only adds HfO₂ to HfO₂, which should shift nothing, yet its vacuum step lies 0.21 ± 0.05 V from that of the stack with no layer, for an unknown cause. So the zero of these shifts is unsure by about that much, and those from the blank were mostly more negative than the measured ones.", "threshold_shift_of_all_cells_V": {"mean": -0.305, "standard_error": 0.072, "cells": 127, "mean_from_the_stack_with_no_layer": -0.09}, "r2SCAN": {"vacuum_step_hafnia_less_silica_eV": -1.671, "slab_gap_eV": 4.49, "highest_filled_state_shares": {"O": 0.91, "Si": 0.0, "Hf": 0.06, "Gd": 0.01, "Dy": 0.03}, "lowest_empty_state_shares": {"O": 0.14, "Si": 0.0, "Hf": 0.85, "Gd": 0.0, "Dy": 0.0}, "threshold_shift_V": -0.167, "largest_force_left_eV_per_angstrom": 0.118, "dopants": {"Dy": {"effective_coordination_number": 4.27, "oxygen_bond_angstrom": 2.162, "share_of_its_oxygens_on_Si": 0.78, "share_of_its_oxygens_on_Hf": 0.33}, "Gd": {"effective_coordination_number": 5.89, "oxygen_bond_angstrom": 2.299, "share_of_its_oxygens_on_Si": 0.36, "share_of_its_oxygens_on_Hf": 0.73}}, "Si_O_Si_bridges": 43, "oxygens_on_one_Si": 10, "O_O_bonds": 0}, "structure_from_the_learned_potentials": {"cell_angstrom": [10.5, 10.5, 28.0], "elements": "O Si Si O O Si Si O O Si O O O O O O Si Si O O O O O Si O O O O O Si O O Si Si Si O O O O O Si O Si O O Si O Si O O O O O O Si Si Si O Si O Si O O O O O Si Si Si O O O O O O O Hf O O Hf Hf O Hf O Hf O O Hf O O O Hf O O Hf O Hf O O Hf O O O O Hf O O O Hf Hf O O O Hf O Hf O Hf O O O Hf O Hf O Hf O O O Hf O O Hf O O Hf O Hf O O O Hf O O O Gd O Dy Gd O O Dy O O", "tags": "0111011010010010000011001111000001011000110100110100011000110100110110001221211212112121121222211112112222122112222121112112211212111221221121221111111111", "positions_angstrom": [[3.617, 1.126, 7.424], [1.407, 1.092, 10.821], [5.428, 9.863, 12.535], [8.126, 1.148, 10.343], [2.63, 7.328, 5.598], [8.045, 4.786, 12.291], [3.528, 0.53, 14.948], [6.095, 4.151, 5.835], [9.352, 4.673, 13.182], [1.507, 3.139, 6.22], [9.418, 0.23, 6.052], [2.106, 8.176, 10.108], [2.141, 4.634, 5.981], [0.182, 6.115, 6.044], [5.98, 2.676, 10.147], [10.441, 2.784, 5.888], [6.279, 2.517, 6.025], [1.749, 6.162, 6.374], [7.219, 9.412, 6.903], [8.988, 1.961, 7.974], [1.406, 4.264, 16.98], [8.052, 6.326, 15.305], [2.459, 2.173, 5.324], [8.832, 9.543, 7.004], [7.548, 3.207, 12.049], [4.905, 8.962, 11.19], [8.415, 5.59, 10.902], [4.078, 6.808, 12.734], [9.32, 8.074, 6.608], [2.61, 7.685, 8.693], [4.846, 8.746, 6.364], [6.202, 2.205, 7.624], [6.778, 5.261, 6.825], [5.262, 5.75, 12.186], [9.443, 6.507, 6.98], [0.152, 1.276, 9.832], [4.309, 0.057, 13.586], [1.699, 2.822, 7.815], [9.465, 6.393, 8.611], [7.808, 2.2, 5.573], [2.593, 6.656, 13.406], [4.764, 4.267, 12.409], [3.26, 8.761, 6.141], [10.103, 7.77, 10.841], [5.09, 1.649, 5.308], [9.194, 1.832, 6.35], [2.71, 1.466, 9.86], [1.021, 8.45, 11.237], [9.324, 9.931, 8.503], [0.506, 5.299, 10.579], [3.969, 6.852, 9.007], [2.619, 8.9, 7.619], [6.53, 4.688, 8.325], [1.494, 7.711, 12.664], [6.97, 1.931, 11.18], [3.077, 2.262, 8.451], [6.088, 8.315, 7.271], [6.265, 6.781, 6.78], [9.763, 6.234, 10.207], [1.355, 2.097, 12.046], [3.602, 1.123, 5.794], [1.153, 10.052, 11.469], [8.343, 5.433, 6.48], [1.749, 6.509, 7.981], [6.224, 0.725, 12.017], [2.291, 5.053, 13.427], [5.746, 3.326, 8.702], [9.24, 0.927, 9.189], [5.062, 7.706, 10.049], [5.972, 8.356, 8.903], [3.092, 10.142, 5.291], [4.138, 3.494, 8.552], [4.185, 9.72, 18.845], [0.318, 7.894, 20.686], [0.367, 9.646, 22.64], [6.724, 7.958, 16.839], [1.733, 9.644, 21.166], [3.972, 8.046, 17.022], [6.25, 8.831, 13.491], [6.982, 2.637, 21.184], [8.076, 9.781, 17.107], [5.57, 0.892, 20.696], [8.034, 2.59, 17.555], [5.012, 6.003, 15.1], [9.573, 4.388, 22.276], [9.458, 6.35, 18.357], [8.425, 9.641, 22.706], [0.132, 4.402, 18.533], [4.185, 0.42, 16.497], [8.093, 4.387, 20.897], [1.577, 0.908, 17.21], [6.982, 6.138, 21.184], [3.168, 9.642, 22.7], [8.427, 6.141, 22.706], [1.732, 2.643, 21.163], [9.167, 4.224, 17.066], [5.365, 7.884, 18.511], [1.466, 2.705, 19.008], [9.46, 2.633, 18.983], [6.985, 9.639, 21.18], [2.287, 9.984, 15.158], [6.656, 4.188, 17.078], [5.612, 2.637, 22.656], [5.566, 4.387, 20.698], [1.731, 6.144, 21.166], [2.848, 7.894, 20.882], [6.738, 6.14, 18.939], [8.096, 7.889, 20.892], [9.572, 7.89, 22.276], [2.635, 2.67, 17.226], [4.266, 6.086, 18.648], [5.567, 7.883, 20.697], [8.426, 2.637, 22.709], [9.574, 0.891, 22.275], [5.612, 6.136, 22.656], [0.183, 7.89, 18.663], [0.316, 4.392, 20.684], [5.41, 0.801, 18.534], [6.779, 0.935, 17.016], [3.958, 4.205, 16.756], [0.369, 2.643, 22.641], [2.748, 9.616, 17.371], [6.688, 2.576, 19.085], [4.315, 4.391, 22.278], [5.611, 9.64, 22.647], [7.896, 5.834, 17.186], [1.429, 6.151, 18.987], [2.85, 0.892, 20.88], [9.266, 1.035, 17.021], [4.315, 7.89, 22.278], [1.236, 8.132, 16.975], [6.74, 9.608, 18.95], [0.109, 0.905, 18.584], [2.846, 4.396, 20.882], [0.368, 6.141, 22.642], [6.438, 7.259, 14.791], [0.321, 0.897, 20.684], [4.316, 0.89, 22.276], [1.474, 9.635, 19.069], [4.171, 2.472, 18.566], [8.098, 0.89, 20.889], [5.243, 4.335, 18.518], [3.169, 2.642, 22.692], [3.169, 6.144, 22.697], [2.277, 7.073, 14.918], [4.127, 4.07, 14.436], [9.454, 9.524, 18.561], [0.699, 4.086, 12.29], [2.803, 6.18, 16.978], [5.667, 6.404, 10.778], [9.157, 9.034, 15.651], [0.635, 8.616, 14.902], [3.148, 2.135, 15.015], [6.778, 5.747, 12.955]]}, "structure_after_r2SCAN": {"cell_angstrom": [10.5, 10.5, 28.0], "elements": "O Si Si O O Si Si O O Si O O O O O O Si Si O O O O O Si O O O O O Si O O Si Si Si O O O O O Si O Si O O Si O Si O O O O O O Si Si Si O Si O Si O O O O O Si Si Si O O O O O O O Hf O O Hf Hf O Hf O Hf O O Hf O O O Hf O O Hf O Hf O O Hf O O O O Hf O O O Hf Hf O O O Hf O Hf O Hf O O O Hf O Hf O Hf O O O Hf O O Hf O O Hf O Hf O O O Hf O O O Gd O Dy Gd O O Dy O O", "tags": "0111011010010010000011001111000001011000110100110100011000110100110110001221211212112121121222211112112222122112222121112112211212111221221121221111111111", "positions_angstrom": [[3.617, 1.126, 7.424], [1.434, 1.036, 10.815], [5.504, 9.777, 12.45], [8.183, 1.133, 10.338], [2.63, 7.328, 5.598], [8.095, 4.695, 12.262], [3.629, 0.417, 14.82], [6.095, 4.151, 5.835], [9.402, 4.571, 13.151], [1.507, 3.139, 6.22], [9.418, 0.23, 6.052], [2.094, 8.18, 10.085], [2.141, 4.634, 5.981], [0.182, 6.115, 6.044], [6.018, 2.644, 10.125], [10.441, 2.784, 5.888], [6.279, 2.517, 6.025], [1.749, 6.162, 6.374], [7.219, 9.412, 6.903], [8.988, 1.961, 7.974], [1.579, 4.058, 16.77], [8.12, 6.178, 15.105], [2.459, 2.173, 5.324], [8.832, 9.543, 7.004], [7.567, 3.129, 12.055], [4.9, 8.901, 11.153], [8.459, 5.486, 10.871], [4.153, 6.706, 12.595], [9.32, 8.074, 6.608], [2.61, 7.685, 8.693], [4.846, 8.746, 6.364], [6.202, 2.205, 7.624], [6.778, 5.261, 6.825], [5.339, 5.663, 12.033], [9.443, 6.507, 6.98], [0.192, 1.256, 9.816], [4.391, -0.015, 13.46], [1.699, 2.822, 7.815], [9.465, 6.393, 8.611], [7.808, 2.2, 5.573], [2.674, 6.542, 13.262], [4.838, 4.177, 12.194], [3.26, 8.761, 6.141], [10.092, 7.712, 10.838], [5.09, 1.649, 5.308], [9.194, 1.832, 6.35], [2.727, 1.444, 9.853], [1.007, 8.405, 11.208], [9.324, 9.931, 8.503], [0.546, 5.263, 10.551], [3.969, 6.852, 9.007], [2.619, 8.9, 7.619], [6.53, 4.688, 8.325], [1.55, 7.602, 12.572], [7.0, 1.88, 11.146], [3.077, 2.262, 8.451], [6.088, 8.315, 7.271], [6.265, 6.781, 6.78], [9.784, 6.181, 10.188], [1.392, 2.011, 12.066], [3.602, 1.123, 5.794], [1.134, 10.001, 11.468], [8.343, 5.433, 6.48], [1.749, 6.509, 7.981], [6.29, 0.644, 11.953], [2.391, 4.936, 13.272], [5.746, 3.326, 8.702], [9.275, 0.923, 9.177], [5.08, 7.67, 10.019], [5.972, 8.356, 8.903], [3.092, 10.142, 5.291], [4.138, 3.494, 8.552], [4.39, 9.551, 18.651], [0.514, 7.706, 20.454], [0.563, 9.457, 22.409], [6.874, 7.818, 16.662], [1.929, 9.455, 20.934], [4.161, 7.904, 16.835], [6.324, 8.734, 13.398], [7.178, 2.448, 20.953], [8.249, 9.612, 16.944], [5.767, 0.703, 20.464], [8.233, 2.41, 17.334], [5.072, 5.885, 14.99], [9.77, 4.199, 22.045], [9.677, 6.188, 18.056], [8.622, 9.453, 22.474], [0.32, 4.231, 18.303], [4.338, 0.307, 16.338], [8.289, 4.198, 20.666], [1.767, 0.736, 17.056], [7.178, 5.949, 20.952], [3.365, 9.453, 22.469], [8.624, 5.953, 22.474], [1.929, 2.454, 20.932], [9.351, 4.044, 16.851], [5.553, 7.718, 18.309], [1.656, 2.541, 18.811], [9.659, 2.459, 18.749], [7.181, 9.45, 20.948], [2.43, 9.838, 15.026], [6.842, 3.994, 16.848], [5.808, 2.449, 22.425], [5.762, 4.198, 20.466], [1.928, 5.955, 20.934], [3.044, 7.706, 20.65], [6.965, 5.947, 18.717], [8.292, 7.7, 20.661], [9.768, 7.701, 22.044], [2.825, 2.494, 17.072], [4.507, 5.913, 18.432], [5.764, 7.694, 20.466], [8.622, 2.448, 22.478], [9.77, 0.702, 22.043], [5.809, 5.947, 22.425], [0.366, 7.715, 18.45], [0.512, 4.204, 20.453], [5.598, 0.632, 18.332], [6.961, 0.755, 16.819], [4.148, 4.002, 16.61], [0.565, 2.454, 22.41], [2.933, 9.447, 17.203], [6.898, 2.403, 18.865], [4.511, 4.202, 22.047], [5.807, 9.451, 22.415], [8.082, 5.637, 16.96], [1.613, 5.97, 18.776], [3.046, 0.703, 20.648], [9.448, 0.843, 16.829], [4.511, 7.702, 22.047], [1.42, 8.005, 16.79], [6.941, 9.438, 18.754], [0.285, 0.724, 18.379], [3.042, 4.207, 20.65], [0.564, 5.953, 22.411], [6.508, 7.137, 14.661], [0.517, 0.708, 20.452], [4.512, 0.701, 22.045], [1.673, 9.442, 18.87], [4.376, 2.287, 18.397], [8.295, 0.701, 20.658], [5.454, 4.144, 18.303], [3.366, 2.454, 22.461], [3.365, 5.956, 22.466], [2.389, 6.95, 14.77], [4.261, 3.912, 14.252], [9.651, 9.345, 18.366], [0.735, 4.004, 12.232], [2.998, 6.005, 16.776], [5.778, 6.382, 10.677], [9.302, 8.832, 15.509], [0.775, 8.498, 14.75], [3.22, 2.005, 14.89], [6.813, 5.659, 12.87]]}, "notes_on_the_results": {"known_limit": "Where our DFT code holds a lanthanide's 4f shell in the core, it uses pslibrary's PAW files with an added f projector. That projector was set by agreement with VASP, so a repeat in VASP isn't wholly independent. "}, "run_times": ["melt and quench of 2 cells with the learned potential PET-MAD, 64 runs (154 atoms): 1,922 to 4,210 s each on 4 vCPUs (AMD EPYC, Intel Xeon).", "r²SCAN relaxation in VASP, 128 runs (154 atoms): 624 to 10,352 s each on 16 vCPUs (AMD EPYC, Intel Xeon).", "HSE06 single point in VASP, 4 runs (154 atoms): 999 to 1,909 s each on 16 vCPUs (AMD EPYC, Intel Xeon)."]}